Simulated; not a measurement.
{"formula": "Cs2LuScS4", "space_group": "P-3m1", "property": "orbital make-up of the electronic states", "method": {"name": "r²SCAN+rVV10, with Löwdin's projections of the states", "program": "our DFT code", "known_error": "In our tests on 61 crystals, our DFT code and VASP agreed within 0.05 eV on a centre and 1 point on a share nine times in ten, but another choice of orbitals often changes a share by 10 to 60% of itself, and typically moves a centre by 0.1 eV, or by 0.3 for an early metal's d and 0.7 for a metal's p."}, "notes": ["Our DFT code projects the states on free atoms' orbitals, made orthogonal by Löwdin's method, and our own script averages over energy, so counts and shares are approximate.", "A shell's centre is the mean energy of the middle 80% of its filled states, over all its element's atoms, and its marks are the means around their 10% and 90% points. Its count includes its share of the bonds, so a formally empty shell has one too.", "Energies are from the valence-band top, and states are counted down to −12 eV, or −17 for Cs 5p, Lu 5d, Sc 3d and S 3p. A shell may have gaps between its marks, so its centre is a mean and needn't be a level. Weight in a distant band can pull a mark far out, and the centre too.", "The shares of the highest filled and the lowest empty state are means over any states that are degenerate with them. Those within 0.3 eV can differ, since a flatter band nearby can outweigh that state.", "The rest of the states lies in shells that aren't named, such as most elements' outer s, or in no orbital, as between the atoms. Most metals' empty p shells aren't projected on, so their neighbours' counts and shares take in part of that weight.", "The empty d shell of Cs isn't projected on, so the other atoms' shares take in part of that weight.", "The d shells of Lu and Sc are wide enough to take in part of the neighbours' states, so their weight in the filled states can be too high.", "r²SCAN puts Lu's filled 4f levels too high, so their centre is too shallow, and their share of the highest filled states can be too high.", "These states are calculated without spin–orbit coupling, which would split Cs 5p and Lu 4f.", "The remaining notes are on the crystal's structure and ground state.", "The gap in r²SCAN+rVV10 is typically 20 to 30% too narrow, by our tests."], "structure": {"cell": {"a": 3.914, "c": 15.891}, "sites": [["Cs", "2d", "1/3", "2/3", 0.253], ["Lu", "1a", 0, 0, 0], ["Sc", "1b", 0, 0, 0.5], ["S", "2d", "1/3", "2/3", 0.5857], ["S", "2d", "1/3", "2/3", 0.9081]], "relaxed_in": "r²SCAN+rVV10", "starting_structure": "a calculated one from the Open Quantum Materials Database"}, "values": {"filled_shells": {"Cs 5p": {"electrons_per_atom": 5.9, "centre_eV": -8.3, "lower_mark_eV": -9.1, "upper_mark_eV": -7.8}, "Lu 5d": {"electrons_per_atom": 1.9, "centre_eV": null, "lower_mark_eV": null, "upper_mark_eV": -1.3}, "Lu 4f": {"electrons_per_atom": 14.0, "centre_eV": -3.51, "lower_mark_eV": -3.6, "upper_mark_eV": -3.5}, "Sc 3d": {"electrons_per_atom": 1.5, "centre_eV": null, "lower_mark_eV": null, "upper_mark_eV": -1.1}, "S 3p": {"electrons_per_atom": 5.0, "centre_eV": -1.68, "lower_mark_eV": -3.0, "upper_mark_eV": -0.6}}, "shares_within_0.3_eV_of_the_valence_band_top_percent": {"S 3p": 93, "Lu 5d": 1, "Lu 4f": 1, "Sc 3d": 1, "the rest": 4}, "shares_within_0.3_eV_of_the_conduction_band_bottom_percent": {"Sc 3d": 64, "Lu 5d": 6, "S 3p": 5, "the rest": 26}, "shares_of_the_highest_filled_state_percent": {"S 3p": 96, "Lu 4f": 3, "the rest": 2}, "shares_of_the_lowest_empty_state_percent": {"Sc 3d": 52, "Lu 5d": 12, "S 3p": 4, "the rest": 32}}, "ground_state": {"method": "r²SCAN+rVV10", "program": "our DFT code", "energy_above_hull_meV_per_atom": 4, "magnetic_order": "none"}, "notes_on_the_results": {"notes": ["Part of Lu 5d lies far down, among the s bands, which pull its lower mark down to −11.5 eV, and can pull its centre too, which comes out at −3.49 eV, so neither is given as a value.", "Part of Sc 3d lies far down, among the s bands, which pull its lower mark down to −8.6 eV, and can pull its centre too, which comes out at −2.22 eV, so neither is given as a value.", "The highest energy at which Cs 5p holds most of the states is −7.62 eV, and the next band begins 4.00 eV above that."]}, "run_times": {"this_property": ["Our DFT code, r²SCAN+rVV10 single point with density of states (8 atoms, 192 k-points, 1,024-point k-mesh for the density of states): 15 s on 16 vCPUs (Intel Xeon)."]}}